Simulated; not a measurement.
{"formula": "CsRbSiTeS2", "space_group": "C2/m", "property": "band gap under pressure", "method": {"name": "r²SCAN+rVV10, from cells of slightly less and more volume with the shape and atoms relaxed, at 0 K", "program": "dft", "known_error": "In our tests of r²SCAN on nine mostly stiff crystals without moments, the gap's dE/d ln V was on average 1.0 eV from the measured one and its dE/dP 7 meV per GPa, though a soft crystal's error per GPa can be many times that."}, "notes": ["The slopes leave out spin–orbit coupling, which can change them.", "The remaining notes are on the crystal's structure and ground state.", "The gap in r²SCAN+rVV10 is typically 20 to 30% too narrow, by our tests."], "caution": "Some of these results are doubtful; see the notes after them.", "structure": {"cell": {"a": 13.951, "b": 7.194, "c": 10.265, "beta": 126.88}, "sites": [["Cs", "4i", 0.2299, 0, 0.8469], ["Rb", "4i", 0.4306, 0, 0.6376], ["Si", "4i", 0.1142, 0, 0.1718], ["Te", "4i", 0.1059, 0, 0.4044], ["S", "4g", 0, 0.2249, 0], ["S", "4i", 0.284, 0, 0.2287]], "relaxed_in": "r²SCAN+rVV10", "starting_structure": "a calculated one from the Open Quantum Materials Database"}, "values": {"gap_slope_with_pressure_meV_per_GPa": -43.3, "gap_slope_with_log_volume_eV": 0.69, "least_direct_gap_slope_with_log_volume_eV": 0.87, "hydrostatic_bulk_modulus_GPa": 15.9}, "ground_state": {"method": "r²SCAN+rVV10", "program": "dft", "energy_above_hull_meV_per_atom": 7, "band_gap_eV": 2.37, "band_gap_with_spin_orbit_eV": 2.31, "magnetic_order": "none"}, "notes_on_the_results": {"notes": ["With 2% less and more volume (steps of 0.02 in ln V), and the shape and atoms relaxed, the pressure changes by +0.34 and −0.30 GPa, which is a bulk modulus of 15.9 GPa. Each 1% of volume changes a by 0.30%, b by 0.36% and c by 0.38%, and the angles too.", "The r²SCAN+rVV10 gap changes by −13 meV when squeezed and by +14 meV when stretched, so dE/d ln V is 0.69 eV and dE/dP is −43.3 meV per GPa.", "The least direct gap changes by −17 meV when squeezed and by +17 meV when stretched, so its dE/d ln V is 0.87 eV and its dE/dP is −54.4 meV per GPa.", "A slope of under 1 eV in the volume is within the method's error, so even its sign is unsure."]}, "run_times": {"this_property": ["r²SCAN+rVV10 relaxation in a fixed cell, 7 runs (12 atoms, 108 k-points): from 7 s (1 step) to 41 s (5 steps) on 16 vCPUs (Intel Xeon), summing to 2.9 min.", "r²SCAN+rVV10 single point with band energies, 3 runs (12 atoms, 30 k-points, bands at 37 k-points): 6 to 9 s each on 16 vCPUs (Intel Xeon), summing to 21 s.", "Together these used 51 vCPU-minutes."]}}